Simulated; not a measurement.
{"formula": "Ba3Ti2O7", "space_group": "Fmm2", "property": "surface energy and band edges", "of": {"face": "(2 5 0)", "termination": "BaO2 (out of Ba3Ti2O7), with BaTiO2 (out of Ba3Ti2O7) at 1.16 Å, Ba2TiO5 (out of Ba3Ti2O7) at 2.28 Å, Ba2Ti2O5 (out of Ba3Ti2O7) at 3.45 Å and Ba3Ti2O7 at 4.58 Å beneath it as cut"}, "method": {"name": "r²SCAN on a slab, with HSE06 for the band edges that are marked so", "program": "dft", "known_error": "In our tests on ten faces, ionisation energies were on average 0.4 eV off in HSE06 and 0.8 in r²SCAN, and up to 1.1 and 1.7 too low (MgO), and seven faces' affinities 0.3 and 0.4 eV off on average, and up to 0.9 and 1.2; the surface energy is untested."}, "notes": ["The cut isn't flat, but goes round some atoms.", "The cut breaks 26.0 Ba–O (2.74 to 2.85 Å) and 5.5 Ti–O (2.15 Å) bonds per nm², for the two new faces together.", "The slab is bare and stoichiometric. A learned potential (PET-OMat) chose its cut and starting positions, from which r²SCAN relaxed it, with its middle held. A reconstruction may have been missed.", "The remaining notes are on the crystal's structure and ground state.", "The gap in r²SCAN is typically 20 to 30% too narrow, by our tests."], "caution": "Some of these results are doubtful; see the notes after them.", "structure": {"cell": {"a": 5.697, "b": 21.234, "c": 5.714}, "sites": [["Ba", "4a", 0, 0, 0], ["Ba", "8c", 0, 0.1835, 0.0014], ["Ti", "8c", 0, 0.095, 0.4882], ["O", "4a", 0, 0, 0.5147], ["O", "8c", 0, 0.1861, 0.5142], ["O", "16e", 0.245, 0.0945, 0.2659]], "relaxed_in": "r²SCAN", "starting_structure": "a calculated one from the Materials Project", "slab": {"atoms": 168, "thickness_A": 16.6, "surface_cell": {"a": 5.71, "b": 25.73, "gamma": 83.6}}}, "values": {"surface_energy_J_per_m2": 1.03, "ionisation_energy_eV": 4.82, "electron_affinity_eV": 2.05, "ionisation_energy_hse06_eV": 5.52, "electron_affinity_hse06_eV": 1.65, "gap_at_face_eV": 2.77, "tensile_surface_stress_averaged_over_directions_N_per_m": -0.4, "outer_atoms_move_out_from_slab_middle_A": {"Ba": -0.07, "O": {"least": -0.23, "greatest": -0.12}}}, "ground_state": {"method": "r²SCAN", "program": "dft", "energy_above_hull_meV_per_atom": 5, "magnetic_order": "none"}, "notes_on_the_results": {"notes": ["The surface stress isn't converged with thickness: a thinner slab gives -0.6 N/m."]}, "run_times": {"this_property": ["The learned potential PET-OMat, first guess at the structure, which DFT may not use (12 atoms): 8 s on 4 vCPUs (Intel Xeon).", "The learned potential PET-OMat, screening and relaxations of candidate slabs, 3 runs (at most 128 atoms): from 2.1 min (1 face) to 5.2 min (14 faces) on 16 vCPUs (AMD EPYC), summing to 9.7 min.", "r²SCAN relaxation in a fixed cell (12 atoms, 16 k-points, cell with vacuum, 5 steps): 17 s on 4 vCPUs (Intel Xeon 6975P-C).", "r²SCAN relaxation in a fixed cell, 5 runs (cell with vacuum): from 11 s (24 atoms, 16 k-points, 3 steps) to 3.3 min (168 atoms, 3 k-points, 8 steps) on 16 vCPUs (AMD EPYC), summing to 7.3 min.", "r²SCAN single point, 6 runs: from 7 s (12 atoms, 75 k-points) to 18 s (24 atoms, 25 k-points, cell with vacuum) on 4 vCPUs (AMD EPYC), summing to 67 s.", "r²SCAN single point, 6 runs (cell with vacuum): from 21 s (48 atoms, 6 k-points) to 2.1 min (168 atoms, 4 k-points) on 16 vCPUs (AMD EPYC), summing to 5.3 min.", "r²SCAN single point with band energies, 3 runs (cell with vacuum): from 23 s (24 atoms, 25 k-points, bands at 34 k-points) to 5.3 min (168 atoms, 4 k-points, bands at 12 k-points) on 16 vCPUs (AMD EPYC), summing to 7.2 min.", "r²SCAN single point with band energies, 2 runs (12 atoms, bands at 1 k-point): 8 s (49 k-points) and 11 s (64 k-points) on 4 vCPUs (AMD EPYC).", "HSE06 single point with band energies (12 atoms, 64 k-points, bands at 2 k-points): 18 s on 16 vCPUs (AMD EPYC).", "HSE06 single point, 2 runs (cell with vacuum): 21 s (12 atoms, 9 k-points) and 28 min (48 atoms, 6 k-points) on 16 vCPUs (AMD EPYC).", "HSE06 single point (108 atoms, 3 k-points, cell with vacuum): 2.2 h on 32 vCPUs (Intel Xeon).", "Together these used 84 vCPU-hours.", "These runs were for 3 cuts of its faces together."]}}